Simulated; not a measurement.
{"formula": "RbTiBr3", "space_group": "P-1", "property": "surface energy and band edges", "of": {"face": "(0 1 0)", "termination": "RbBr, with 2 Br at 1.10 Å beneath it as cut"}, "method": {"name": "r²SCAN+U+rVV10 (U = 1.4 eV on Ti) on a slab, with HSE06 for the band edges that are marked so", "program": "dft", "known_error": "Magnets with a gap are untested, and on ten faces of other crystals ionisation energies were on average 0.8 eV too low in r²SCAN and 0.4 eV off in HSE06, and up to 1.7 and 1.1 too low. No slab in those tests had a U."}, "notes": ["The slab was started in the crystal's magnetic order, and no other was tried at the face.", "The moments are sizes, for each element's outermost atoms, however deep those lie. Each is within a sphere whose radius is about 0.4 of its atom's shortest bond, so a change in that bond at the face changes the value by that alone.", "The cut breaks 16.7 Rb–Br (3.69 to 4.00 Å) bonds per nm², for the two new faces together.", "The slab is bare and stoichiometric. A learned potential (PET-OMat) chose its cut and starting positions, from which r²SCAN+U+rVV10 relaxed it, with its middle held. A reconstruction may have been missed.", "The remaining notes are on the crystal's structure and ground state.", "In our tests on five chlorides and bromides, the gap in r²SCAN with a U was up to 1.5 eV too narrow.", "r²SCAN+U+rVV10 can choose the wrong magnetic order, or give one to a crystal that really has none.", "With a U, an order of the d orbitals can distort a crystal far more than it really does."], "caution": "Some of these results are doubtful; see the notes after them.", "structure": {"cell": {"a": 6.451, "b": 7.447, "c": 7.452, "alpha": 60.03, "beta": 84.05, "gamma": 85.25}, "sites": [["Rb", "2i", 0.2453, 0.3397, 0.3326], ["Ti", "1a", 0, 0, 0], ["Ti", "1d", 0.5, 0, 0], ["Br", "2i", 0.222, 0.8349, 0.3359], ["Br", "2i", 0.237, 0.3357, 0.8322], ["Br", "2i", 0.2905, 0.8312, 0.8318]], "relaxed_in": "r²SCAN+U+rVV10 (U = 1.4 eV on Ti)", "starting_structure": "a calculated one from the Materials Project", "slab": {"atoms": 40, "thickness_A": 25.8, "surface_cell": {"a": 6.45, "b": 7.45, "gamma": 84.1}}}, "values": {"surface_energy_J_per_m2": 0.18, "ionisation_energy_eV": 4.16, "electron_affinity_eV": 2.0, "ionisation_energy_hse06_eV": 4.22, "electron_affinity_hse06_eV": 1.57, "gap_at_face_eV": 2.16, "tensile_surface_stress_averaged_over_directions_N_per_m": 0.0, "outer_atoms_move_out_from_slab_middle_A": {"Br": 0.04, "Rb": -0.4}, "moment_within_spheres_of_topmost_atoms_μB": {"Ti": 1.57}, "their_moment_within_spheres_in_the_crystal_μB": {"Ti": 1.57}}, "ground_state": {"method": "r²SCAN+U+rVV10", "program": "dft", "energy_above_hull_meV_per_atom": 0, "magnetic_order": "antiferromagnetic"}, "notes_on_the_results": {"notes": ["In HSE06 the crystal and the slab may have their open shells in different states, so its band edges are less sure.", "In the slab's middle, the orbitals that have a U started from the crystal's own filling. Near its faces they went on from a thinner slab's, which had started from that too. The free atoms were slightly shaken. Some or all of the outer Ti ions ended in another filling than the crystal's. The outer ions' other fillings weren't searched, and one may lie lower.", "The remaining notes are on the crystal's structure and ground state.", "The crystal's relaxation began in space group P6_3/mmc with 10 atoms in the primitive cell, and didn't keep that symmetry."]}, "run_times": {"this_property": ["The learned potential PET-OMat, first guess at the structure, which DFT may not use (20 atoms): 8 s on 4 vCPUs (AMD EPYC).", "The learned potential PET-OMat, screening and relaxations of candidate slabs, 3 runs (at most 96 atoms): from 57 s (1 face) to 7.4 min (13 faces) on 16 vCPUs (AMD EPYC), summing to 11 min.", "r²SCAN+U+rVV10 relaxation in a fixed cell, 9 runs (spin-polarised): from 51 s (20 atoms, 32 k-points, 6 steps) to 4.7 min (60 atoms, 6 k-points, cell with vacuum, 4 steps) on 16 vCPUs (AMD EPYC), summing to 24 min.", "r²SCAN+U+rVV10 single point, 12 runs (spin-polarised): from 20 s (20 atoms, 24 k-points) to 97 s (60 atoms, 8 k-points, cell with vacuum) on 16 vCPUs (AMD EPYC), summing to 8.9 min.", "r²SCAN+U+rVV10 single point with band energies, 4 runs (spin-polarised): from 20 s (20 atoms, 18 k-points, bands at 1 k-point) to 4.8 min (60 atoms, 8 k-points, bands at 17 k-points, cell with vacuum) on 16 vCPUs (AMD EPYC), summing to 11 min.", "HSE06 single point with band energies, 2 runs (20 atoms, 18 k-points, bands at 5 k-points, spin-polarised): 69 s to 1.8 min each on 32 vCPUs (AMD EPYC).", "PBEsol+U single point, 2 runs (20 atoms, 4 k-points, spin-polarised): 18 to 21 s each on 4 vCPUs (AMD EPYC).", "PBEsol+U search for the lowest filling of the orbitals (20 atoms, 4 k-points, spin-polarised, light settings): 48 s on 4 vCPUs (AMD EPYC).", "HSE06 single point, 3 runs (spin-polarised, cell with vacuum): from 16 min (20 atoms, 4 k-points) to 26 min (40 atoms, 2 k-points) on 16 vCPUs (AMD EPYC), summing to 65 min.", "Together these used 34 vCPU-hours.", "These runs were for 3 cuts of its faces together."]}}